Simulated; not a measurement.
{"material": "amorphous Ta₃₉Zr₃₈Hf₂₃ oxide", "nominal_atomic_percent": {"Hf": 7.2, "O": 68.7, "Ta": 12.21, "Zr": 11.89}, "how_its_cells_were_made": "The learned potential PET-MAD-S 1.6 cooled 6 melts of about 98 atoms (starting temperature 4000 to 4500 K) at 89 to 98 K/ps, with its pressure corrected to DFT's, to 45% of their starting temperature, and then to 300 K in a few ps. VASP, in r²SCAN+rVV10 without spin, then relaxed each glass's atoms and volume at 0 K. Springs kept the hot anions from pairing. So fast a quench leaves more disorder than a real glass has, and the composition may really crystallise or unmix.", "cell": "Number 3 of 6. One cell's values scatter about the glass's.", "atoms_in_the_cell": {"Hf": 7, "O": 68, "Ta": 12, "Zr": 12}, "structure": {"method": "A learned potential's quench, last relaxed in r²SCAN+rVV10 by our DFT code.", "cubic_cell_side_angstrom": 10.746, "positions_angstrom": {"Hf": [[9.18, 8.57, 0.56], [6.55, 0.1, 2.21], [0.45, 10.68, 2.39], [6.35, 7.15, 2.61], [0.01, 5.29, 9.32], [0.59, 3.65, 1.45], [0.89, 9.6, 6.11]], "O": [[6.99, 7.2, 7.27], [5.56, 0.2, 6.66], [1.82, 2.17, 4.51], [1.21, 5.19, 5.96], [4.81, 9.92, 2.96], [3.92, 6.17, 6.95], [7.81, 10.08, 0.6], [2.06, 3.96, 2.8], [8.51, 1.98, 8.37], [10.02, 3.31, 4.99], [1.95, 5.53, 8.73], [10.44, 5.44, 0.62], [7.02, 3.82, 0.56], [2.52, 0.26, 2.4], [3.55, 3.2, 9.45], [7.15, 3.09, 4.09], [4.89, 6.11, 1.56], [8.01, 6.97, 1.13], [10.73, 1.88, 2.38], [8.62, 5.09, 9.69], [0.49, 0.88, 9.12], [9.95, 8.58, 5.41], [2.22, 2.38, 0.87], [7.71, 1.78, 2.09], [7.32, 8.98, 2.7], [10.06, 8.28, 2.43], [4.9, 9.17, 8.77], [2.53, 0.19, 10.33], [6.97, 0.14, 8.83], [9.59, 10.71, 3.61], [0.6, 3.4, 10.1], [9.33, 3.9, 2.17], [4.44, 6.16, 9.46], [4.51, 8.56, 5.92], [5.39, 0.06, 0.39], [1.61, 2.7, 7.66], [4.65, 3.96, 3.26], [2.11, 8.86, 7.69], [10.11, 3.97, 7.79], [4.2, 1.79, 4.81], [7.19, 0.38, 4.26], [9.0, 1.2, 6.02], [3.19, 0.79, 7.91], [2.56, 5.7, 0.86], [0.82, 0.81, 6.27], [10.37, 9.58, 7.8], [10.4, 7.87, 9.79], [8.22, 4.92, 6.51], [1.77, 7.79, 5.34], [6.69, 2.53, 6.76], [4.52, 7.05, 3.93], [5.75, 5.19, 5.46], [3.06, 8.23, 2.1], [5.16, 1.83, 2.18], [5.87, 4.34, 8.39], [0.01, 9.98, 0.57], [7.1, 5.25, 2.6], [6.98, 7.55, 4.61], [2.91, 10.44, 5.62], [1.17, 9.46, 3.88], [5.3, 8.31, 0.55], [9.77, 6.18, 4.45], [1.48, 6.41, 3.18], [7.87, 9.6, 6.61], [3.82, 3.45, 6.68], [7.88, 8.36, 9.53], [2.61, 8.45, 10.37], [10.32, 6.56, 7.51]], "Ta": [[10.04, 4.93, 5.87], [4.08, 4.61, 8.32], [6.41, 3.3, 2.31], [8.45, 5.09, 0.97], [2.08, 2.0, 9.71], [6.39, 9.56, 10.0], [4.12, 9.98, 7.26], [2.62, 1.81, 6.15], [0.25, 7.53, 3.88], [3.74, 6.98, 0.18], [5.72, 6.96, 5.96], [7.41, 0.76, 7.08]], "Zr": [[8.18, 9.4, 4.54], [3.43, 8.95, 4.01], [1.0, 9.55, 9.48], [8.96, 1.93, 3.84], [3.64, 9.9, 1.01], [1.99, 6.65, 7.03], [8.93, 8.09, 7.78], [7.83, 3.92, 8.13], [10.42, 1.91, 7.54], [3.31, 5.61, 2.8], [3.16, 2.22, 2.97], [5.48, 3.26, 5.34]]}}, "density": {"method": "The volume that VASP's r²SCAN+rVV10 gave after the learned potential's quench.", "known_error": "It was 4% from the measured density (root mean square) in 45 oxide glasses and dense films.", "g_per_cm3": 7.5}, "thermal_conductivity": {"method": "Calculated by the harmonic theory of Allen and Feldman, in r²SCAN+rVV10 without spin, by our plane-wave PAW DFT code. That relaxed the cell's atoms again at its volume, to 0.003 eV/Å, and found its force constants by perturbation theory, at 500 eV and Γ. They were interpolated to 4×4×4 wavevectors, with the long-ranged forces of the Born charges. A mode's diffusivity sums its couplings to the others by the heat flux, and we gave that sum's delta function a Gaussian's standard deviation of 1.2 meV, which is four spacings of the lower half of the modes. The modes have Bose–Einstein statistics, and the structure is frozen at every temperature. Anharmonicity, the long free paths of sound waves, any electrons' heat and a film's interfaces are left out.", "known_error": "It usually reads low, and it failed its check on films. For about 55 bulk oxide glasses at room temperature, it gave a median 0.8 of the measured value, and 0.65 to 1.1 for eight in ten. About a quarter of those were measured as diffusivities, which we multiplied by our own heat capacities. For 19 oxide and nitride films the median was 0.8 too, but that range was 0.5 to 1.6, and it predicted the changes between one laboratory's films no better than assuming none. In–Zn and In–Ga–Zn oxides read 0.45 to 0.75, and no oxide of Hf or Zr could be checked. Other temperatures are nearly unchecked, and the cold values can be much lower still, as Si₃N₄'s was at 100 K.", "cautions": ["Some of these results are doubtful; see the notes after them."], "at_300_k_w_per_m_k": 0.868, "along_x_y_and_z_at_300_k_w_per_m_k": [0.86, 0.932, 0.811], "by_temperature_w_per_m_k": {"100 K": 0.418, "150 K": 0.585, "200 K": 0.71, "250 K": 0.802, "300 K": 0.868, "400 K": 0.951, "500 K": 0.998, "600 K": 1.03}, "notes_on_the_results": {"cautions": ["In this cell, some interpolated modes away from Γ are imaginary, and are left out."]}}, "dielectric_response": {"method": "Perturbation theory in r²SCAN+rVV10 by our DFT code, on a shifted 2×2×2 mesh, with the ions' part from the harmonic modes at Γ. One soft mode can dominate that part in a cell.", "known_error": "These weren't themselves checked against measurements. In 356 oxide cells both constants were a median 2% above those of a method in VASP, whose static constant erred by about 25% against measured oxides. That one was 1.6 to 1.8 times too high for five of nine films with much La or Zr, and only 0.4 to 0.6 of the four highest measured constants, those of Nb₂O₅, SrTa₂O₆, LaLuO₃ and a bismuth borate.", "electronic_dielectric_constant": 4.59, "static_dielectric_constant": 22.0, "mean_born_charges_e": {"Hf": 5.05, "O": -2.52, "Ta": 6.09, "Zr": 5.25}}, "run_times": ["r²SCAN+rVV10 relaxation, perturbation theory with a field and Allen–Feldman sums in our DFT code (99 atoms): 703 s on 16 vCPUs (AMD EPYC)."]}